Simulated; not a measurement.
{"formula": "Cs3La2AcS6", "space_group": "C2/m", "property": "refractive index and optical absorption", "method": {"name": "r²SCAN+rVV10 by independent particles, moved to HSE06's gap, without excitons, local fields, phonons or spin–orbit coupling", "program": "dft", "known_error": "In our tests on 54 crystals with direct gaps over 1.2 eV, it missed the refractive index measured below the gap by 3% on average, while Abbe numbers were about a quarter too high, and absorption near the edge was often only half the measured."}, "notes": ["r²SCAN+rVV10 misplaces the f levels of La, so the transitions from or to them are unreliable.", "The onsets share the error of HSE06's gap. In our tests on 150 semiconductors to which it gave 1 to 4 eV, HSE06 missed the measured gap by 0.3 eV on average, and was up to about 1 eV too narrow in ionic ones.", "Coordinates of k are in the reciprocal axes of the conventional cell.", "The remaining notes are on the crystal's structure and ground state.", "The gap in r²SCAN+rVV10 is typically 20 to 30% too narrow, by our tests."], "caution": "Some of these results are doubtful; see the notes after them.", "structure": {"cell": {"a": 7.547, "b": 13.071, "c": 8.425, "beta": 107.39}, "sites": [["Cs", "2a", 0, 0, 0], ["Cs", "4g", 0, 0.3345, 0], ["La", "4h", 0, 0.1668, 0.5], ["Ac", "2d", 0, 0.5, 0.5], ["S", "4i", 0.2227, 0, 0.6907], ["S", "8j", 0.2343, 0.3296, 0.6914]], "relaxed_in": "r²SCAN+rVV10", "starting_structure": "a calculated one from the Alexandria database"}, "values": {"refractive_index_at_long_wavelengths": 2.11, "electronic_permittivity": 4.47, "refractive_index_at_589_nm": 2.21, "refractive_index_at_589_nm_by_polarisation": {"perpendicular to the ab plane": 2.15, "along b": 2.24, "along a": 2.24}, "birefringence_at_long_wavelengths": 0.072, "birefringence_at_589_nm": 0.089, "abbe_number": 16, "onset_of_direct_absorption_at_1_per_μm_eV": 3.55, "onset_above_band_gap_eV": 0.14, "onset_of_direct_absorption_at_10_per_μm_eV": 3.77, "direct_absorption_at_589_nm_per_μm": 0, "efficiency_of_an_ideal_solar_cell_0.5_μm_thick_by_direct_absorption_percent": 1.0}, "ground_state": {"method": "r²SCAN+rVV10", "program": "dft", "energy_above_hull_meV_per_atom": 4, "magnetic_order": "none"}, "notes_on_the_results": {"notes": ["Every transition is moved up by 0.60 eV, which makes the least direct gap 3.49 eV, as in HSE06. The band gap in HSE06 is 3.41 eV, and without phonons nothing is absorbed between the two.", "The transition across r²SCAN+rVV10's least direct gap, at a point near k = (0.52, 0.35, −0.49), is weak: its Kane energy 2|p|²/m is 0.01 eV, as a mean over polarisations. The first transition at that point whose mean Kane energy is 1 eV or more lies 0.10 eV higher.", "Up to 10 eV, the mean ε₂, smoothed by 0.1 eV, has peaks of 3.9 at 4.6 eV, 5.1 at 5.2 eV and 7.0 at 7.7 eV.", "Spin–orbit coupling, which is left out, narrows the least direct gap by 0.05 eV, and may move the onsets by as much."]}, "run_times": {"this_property": ["HSE06 single point with band energies (12 atoms, 3×3×3 k-mesh, bands at 8 k-points): 25 s on 16 vCPUs (AMD EPYC).", "r²SCAN+rVV10 single point with independent-particle optics, 2 runs (12 atoms, 45 k-points): 73 s (1 k-point for the optics, 65 empty bands) and 18 min (105 empty bands, k·p interpolation between the k-points) on 4 vCPUs (Intel Xeon).", "Together these used 85 vCPU-minutes."]}}